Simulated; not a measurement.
{"formula": "AgCu2TaS4", "space_group": "P-42m", "property": "lattice thermal conductivity", "of": {"temperature_K": 600}, "method": {"name": "the phonons' Boltzmann equation with three-phonon, four-phonon and isotope scattering, and wave-like tunnelling between branches, on forces from r²SCAN", "program": "The DFT code, phono3py 4.13 and FourPhonon 1.3, with our own scripts for the force constants", "known_error": "In our test of r²SCAN near 300 K on 7 crystals with such strongly damped phonons, it was typically a factor of 1.4 from the measured value, and mostly too low."}, "notes": ["Ag and Cu are ordered here on sites with like surroundings, over which a real sample may mix them at random. The conductivity is the ordered model's. Scattering by disorder is left out, so the disordered alloy's may be several times lower, above all where it mixes unlike masses.", "The conductivity is a mean over directions, for the perfect lattice as it is at 0 K, whether or not that survives to this temperature.", "The force constants were fitted to the forces in 140 randomly displaced supercells, with Born charges found by perturbation theory with r²SCAN.", "The strongest bonds set the cubic forces' share, which says little of a loosely held atom.", "The carriers' medians are weighted by the heat that each mode carries, and that of the free path needn't be the product of the other two. These medians follow whichever modes still carry the heat, so more scattering can raise them.", "Branches are counted from the lowest at each wavevector.", "The phonons' mesh has 1,331 wavevectors, and a listed mode's share of the heat is that of all its equivalent wavevectors together. The modes nearest Γ also stand for the longer waves that the mesh misses, so their shares, and those of the lowest frequencies, depend on the mesh. The four-phonon rates are sampled at random, so the lifetime and share of a mode that is scattered mostly that way can be far off.", "Tunnelling between branches is in the conductivity, and is left out of the shares of the heat and of the medians.", "Wavevectors q are in the reciprocal axes of the conventional cell.", "The values leave out spin–orbit coupling.", "The remaining notes are on the crystal's structure and ground state.", "r²SCAN puts Cu's and Ag's filled d levels too high, so such a compound's gap is typically 0.6 to 1.1 eV too narrow, and can close."], "caution": "Some of these results are doubtful; see the notes after them.", "values": {"conductivity_W_per_m_K": 1.5, "conductivity_by_axis_W_per_m_K": {"a": 1.6, "b": 1.6, "c": 1.2}, "isotopically_pure_conductivity_W_per_m_K": 1.5, "conductivity_in_100_nm_grains_W_per_m_K": 0.96, "conductivity_by_axis_within_one_100_nm_grain_W_per_m_K": {"a": 1.1, "b": 1.1, "c": 0.76}, "frequency_below_which_heat_is_carried_in_100_nm_grains_cm-1": {"50%": 30, "90%": 73}, "percent_of_heat_by_the_lowest_three_branches_in_100_nm_grains": 78, "lattice_thermal_diffusivity_mm2_per_s": 0.83, "isochoric_heat_capacity_MJ_per_m3_K": 1.76, "heat_carriers": {"median_free_path_nm": 52, "median_speed_km_per_s": 1.9, "median_lifetime_ps": 22, "percent_of_heat_capacity_that_carries_half_the_heat": 0.38}, "frequency_below_which_heat_is_carried_cm-1": {"50%": 25, "90%": 69}, "percent_of_heat_by_frequency_cm-1": {"0 to 10": 8, "10 to 20": 22, "20 to 30": 37, "30 to 40": 12, "40 to 50": 4, "50 to 60": 4, "60 to 70": 5, "70 to 80": 4, "over 80": 4}, "percent_of_heat_by_branch": {"1": 32, "2": 31, "3": 22, "4": 5, "5": 5, "6": 1, "7 to 24": 3}, "modes_that_carry_the_most_heat": [{"branch": 3, "at": "q = (1/11, 0, 1/11)", "equivalent_wavevectors": 8, "frequency_cm-1": 25, "speed_km_per_s": 3.4, "lifetime_ps": 31, "percent_of_heat": 5.7}, {"branch": 2, "at": "q = (1/11, 0, 0)", "equivalent_wavevectors": 4, "frequency_cm-1": 11, "speed_km_per_s": 1.9, "lifetime_ps": 160, "percent_of_heat": 5.3}, {"branch": 3, "at": "q = (1/11, 0, 0)", "equivalent_wavevectors": 4, "frequency_cm-1": 22, "speed_km_per_s": 3.9, "lifetime_ps": 33, "percent_of_heat": 4.8}, {"branch": 1, "at": "q = (1/11, 0, 0)", "equivalent_wavevectors": 4, "frequency_cm-1": 8, "speed_km_per_s": 1.5, "lifetime_ps": 190, "percent_of_heat": 4.1}, {"branch": 1, "at": "q = (1/11, 0, 1/11)", "equivalent_wavevectors": 8, "frequency_cm-1": 13, "speed_km_per_s": 1.7, "lifetime_ps": 69, "percent_of_heat": 3.3}, {"branch": 2, "at": "q = (1/11, 0, 1/11)", "equivalent_wavevectors": 8, "frequency_cm-1": 18, "speed_km_per_s": 2.5, "lifetime_ps": 30, "percent_of_heat": 3.0}, {"branch": 1, "at": "q = (1/11, 1/11, 1/11)", "equivalent_wavevectors": 8, "frequency_cm-1": 20, "speed_km_per_s": 2.4, "lifetime_ps": 31, "percent_of_heat": 2.5}, {"branch": 2, "at": "q = (1/11, 1/11, 1/11)", "equivalent_wavevectors": 8, "frequency_cm-1": 22, "speed_km_per_s": 2.4, "lifetime_ps": 27, "percent_of_heat": 2.2}], "heat_capacity_weighted_anharmonic_linewidth_percent_of_frequency": 7.3, "cubic_forces_at_classical_thermal_displacements_percent_of_harmonic": 27, "four_phonon_percent_of_heat_carrying_phonons_scattering": 30, "tunnelling_percent_of_conductivity": 8}, "structure": {"cell": {"a": 5.536, "c": 5.982}, "sites": [["Ag", "1a", 0, 0, 0], ["Cu", "2f", 0.5, 0, 0.5], ["Ta", "1c", 0, 0, 0.5], ["S", "4n", 0.2467, 0.2467, 0.287]], "relaxed_in": "r²SCAN", "starting_structure": "a calculated one, made by putting other elements into a structure from the Materials Project or the Crystallography Open Database and relaxing it with the learned potential PET-OMat"}, "ground_state": {"method": "r²SCAN", "program": "dft", "energy_above_hull_meV_per_atom": 0, "magnetic_order": "none"}, "notes_on_the_results": {"notes": ["The conductivity would be 43% higher without four-phonon scattering, and unchanged in the relaxation-time approximation.", "Our own correction for the longest sound waves, which phono3py's mesh samples poorly, gives 15% of the conductivity.", "The grains' walls are taken to scatter every phonon. The conductivity in grains includes 0.11 W/(m K) of tunnelling, which was calculated again with the walls' scattering added to the modes' widths. The values by axis within one grain include tunnelling.", "Tunnelling isn't calculated again for the mean values without four-phonon scattering and with one isotope of each element, but is held at 0.11 W/(m K).", "By the fitted force constants, the lowest optical mode at Γ is 55 cm⁻¹, moving the atoms mostly perpendicular to c, with 70% of its kinetic energy on Ag and 18% on Cu; and the lowest mode of the waves that double the cell, at R, is 26 cm⁻¹, with 69% of its kinetic energy on Ag, 15% on S and 14% on Cu. Under 40 cm⁻¹ the fit can be off by tens of cm⁻¹, and can hide a weak instability. A mode can be low because its atoms are heavy, so these shares needn't show which atom is held most loosely.", "At 600 K its phonons are strongly damped. Heat then also shifts their frequencies, which is left out, and can change the value by a third or more.", "A separate calculation of its harmonic spectrum, by frozen waves, found no imaginary mode at its own wavevectors."]}, "run_times": {"this_property": ["Drawing of randomly displaced supercells: 1 s on 4 vCPUs (AMD EPYC).", "r²SCAN single point, 68 runs: from 7 s (40 atoms, 9 k-points) to 18 s (40 atoms, 18 k-points) on 16 vCPUs (AMD EPYC), summing to 12 min.", "r²SCAN single point, 76 runs: from 14 s (24 atoms, 9 k-points) to 30 s (40 atoms, 6 k-points) on 4 vCPUs (AMD EPYC), summing to 28 min.", "r²SCAN DFPT permittivity and Born charges with their ground state (8 atoms, 5×5×5 k-mesh, further k-points of its own for the field's response): 12 s on 16 vCPUs (AMD EPYC).", "phono3py and FourPhonon, phonon Boltzmann transport with three-phonon scattering and randomly sampled four-phonon processes, after a fit of force constants to given forces (8 atoms, 1,331 three-phonon q-points): 2.7 min on 16 vCPUs (Intel Xeon).", "Together these used 5.8 vCPU-hours."]}}